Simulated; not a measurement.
{"formula": "Sr3Mn2Cu2As4", "space_group": "P-3m1", "property": "electric field gradients and quadrupole couplings", "method": {"name": "r²SCAN", "program": "dft", "known_error": "In our tests on 74 crystals, none a known magnet or with a U, 83 quadrupole couplings lay typically 10% from the measured ones, but small ones can be far off, and in four salts with nearly degenerate d orbitals Fe's Mössbauer splittings were mostly 1.6 to 3 times too large."}, "notes": ["The gradients are for atoms at rest. Vzz is the tensor's principal value of largest size. A coupling is the size of eQVzz/h, for the isotope's tabulated quadrupole moment Q (Stone, IAEA, INDC(NDS)-0833, 2021). A site's number counts its element's sites in the structure's order.", "The gradients are those of the magnetic state, whose order, uneven filling of the orbitals or slight distortion can give a site a gradient or an asymmetry that the structure's symmetry forbids. Where it makes a site's atoms differ, the largest is given. An NQR line leaves out the hyperfine field of that order, which would split it.", "The remaining notes are on the crystal's structure and ground state.", "A non-collinear magnetic order, of which none was calculated, may be lower.", "r²SCAN can choose the wrong magnetic order, or give one to a crystal that really has none."], "caution": "The crystal's structure or ground state is in some doubt; see the notes after the results.", "structure": {"cell": {"a": 4.264, "c": 15.852}, "sites": [["Sr", "1a", 0, 0, 0], ["Sr", "2c", 0, 0, 0.2693], ["Mn", "2d", "1/3", "2/3", 0.4468], ["Cu", "2d", "1/3", "2/3", 0.8647], ["As", "2d", "1/3", "2/3", 0.1347], ["As", "2d", "1/3", "2/3", 0.6056]], "relaxed_in": "r²SCAN", "starting_structure": "a calculated one from the Alexandria database"}, "values": {"sites": {"Sr1": {"Vzz_1e21_V_per_m2": -1.71, "asymmetry": 0.0, "isotope": "87Sr", "quadrupole_coupling_size_MHz": 12.6, "highest_NQR_line_MHz": 2.1}, "Sr2": {"Vzz_1e21_V_per_m2": -1.71, "asymmetry": 0.0, "isotope": "87Sr", "quadrupole_coupling_size_MHz": 12.6, "highest_NQR_line_MHz": 2.1}, "Mn": {"Vzz_1e21_V_per_m2": -1.05, "asymmetry": 0.0, "isotope": "55Mn", "quadrupole_coupling_size_MHz": 8.35, "highest_NQR_line_MHz": 2.51}, "Cu": {"Vzz_1e21_V_per_m2": 10.4, "asymmetry": 0.0, "Vzz_axis": "along c", "isotope": "63Cu", "quadrupole_coupling_size_MHz": 55.2, "highest_NQR_line_MHz": 27.6}, "As1": {"Vzz_1e21_V_per_m2": -5.15, "asymmetry": 0.0, "isotope": "75As", "quadrupole_coupling_size_MHz": 38.7, "highest_NQR_line_MHz": 19.4}, "As2": {"Vzz_1e21_V_per_m2": -0.68, "asymmetry": 0.0, "isotope": "75As", "quadrupole_coupling_size_MHz": 5.13, "highest_NQR_line_MHz": 2.57}}}, "ground_state": {"method": "r²SCAN", "program": "dft", "energy_above_hull_meV_per_atom": 0, "magnetic_order": "antiferromagnetic"}, "notes_on_the_results": {"notes": ["By Löwdin's projections, Cu's d orbitals hold 9.77 electrons, and dxy + dx²−y² − (dxz + dyz)/2 − dz² is −0.02, with z along the axis of Vzz. These counts move charge from anions to cations, so they compare only between sites with like neighbours, and to about 0.03 electron. A positive imbalance makes Vzz more positive, but uneven p orbitals, which aren't counted, often outweigh it.", "The remaining notes are on the crystal's structure and ground state.", "Calculated moments can open a gap as narrow as this crystal's in one that is really a metal, as r²SCAN's do in TaSe₂, though a real gap may also be wider."]}, "run_times": {"this_property": ["r²SCAN single point with electric field gradients (11 atoms, 288 k-points, spin-polarised): 28 s on 16 vCPUs (AMD EPYC).", "r²SCAN single point (11 atoms, 288 k-points, spin-polarised): 33 s on 16 vCPUs (AMD EPYC).", "Together these used 16 vCPU-minutes."]}}